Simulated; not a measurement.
{"formula": "La3CuZn2", "space_group": "Cmmm", "property": "electric field gradients and quadrupole couplings", "method": {"name": "r²SCAN", "program": "dft", "known_error": "In our tests on 74 crystals, 83 quadrupole couplings of various elements lay typically 10% from the measured ones, and within 25% four times in five, though small ones can be far off."}, "notes": ["The gradients are for atoms at rest. Vzz is the tensor's principal value of largest size. A coupling is the size of eQVzz/h, for the isotope's tabulated quadrupole moment Q (Stone, IAEA, INDC(NDS)-0833, 2021). A site's number counts its element's sites in the structure's order."], "caution": "Some of these results are doubtful; see the notes after them.", "values": {"sites": {"La1": {"Vzz_1e21_V_per_m2": -2.62, "asymmetry": 0.14, "isotope": "139La", "quadrupole_coupling_size_MHz": 13.1, "highest_NQR_line_MHz": 2.79}, "La2": {"Vzz_1e21_V_per_m2": -0.82, "asymmetry": 0.63, "isotope": "139La", "quadrupole_coupling_size_MHz": 4.1, "highest_NQR_line_MHz": 0.842}, "Cu": {"Vzz_1e21_V_per_m2": -1.64, "asymmetry": 0.58, "Vzz_axis": "along a", "isotope": "63Cu", "quadrupole_coupling_size_MHz": 8.74, "highest_NQR_line_MHz": 4.61}, "Zn": {"Vzz_1e21_V_per_m2": 0.27, "asymmetry": 0.8, "isotope": "67Zn", "quadrupole_coupling_size_MHz": 0.801, "highest_NQR_line_MHz": 0.219}}}, "structure": {"cell": {"a": 5.262, "b": 15.736, "c": 3.716}, "sites": [["La", "2a", 0, 0, 0], ["La", "4i", 0, 0.3402, 0], ["Cu", "2c", 0.5, 0, 0.5], ["Zn", "4j", 0, 0.1756, 0.5]], "relaxed_in": "r²SCAN", "starting_structure": "a calculated one from the Alexandria database"}, "ground_state": {"method": "r²SCAN", "program": "dft", "energy_above_hull_meV_per_atom": 19, "magnetic_order": "none"}, "notes_on_the_results": {"notes": ["At Cu, a coarser mesh of k-points changes the gradient by 6%.", "By Löwdin's projections, Cu's d orbitals hold 9.70 electrons, and dxy + dx²−y² − (dxz + dyz)/2 − dz² is 0.00, with z along the axis of Vzz. These counts move charge from anions to cations, so they compare only between sites with like neighbours, and to about 0.03 electron. A positive imbalance makes Vzz more positive, but uneven p orbitals, which aren't counted, often outweigh it.", "At La1, La2 and Zn, a coarser mesh of k-points may change the gradient by up to a quarter, or by 0.04 × 10²¹ V/m² where it is small."]}, "run_times": {"this_property": ["r²SCAN single point with electric field gradients (6 atoms, 2,688 k-points): 16 s on 16 vCPUs (AMD EPYC).", "r²SCAN single point with electric field gradients (6 atoms, 1,188 k-points): 33 s on 4 vCPUs (Intel Xeon).", "r²SCAN single point (6 atoms, 560 k-points): 33 s on 4 vCPUs (Intel Xeon).", "Together these used 8.7 vCPU-minutes."]}}